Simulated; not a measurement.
{"formula": "Cs2H6TeO6Cl2", "space_group": "P2_1/c", "property": "elastic stiffness", "method": {"name": "r²SCAN, from the stresses under strains of about 1% with the atoms relaxed, at 0 K", "program": "dft", "known_error": "In our tests of r²SCAN on semiconductors and insulators without moments, the bulk modulus was typically 6% from the measured one (167 crystals), and the shear modulus 4%, mostly too high (57)."}, "notes": ["The constants are the independent ones, in Voigt's notation, with x along a and y in the plane of a and b.", "The first three moduli are a polycrystal's, as Hill's means of Reuss's and Voigt's bounds, and they give the sound speeds and the Debye temperature. The hydrostatic bulk modulus is a single crystal's, in the limit of zero pressure. The minimum conductivity is Cahill's estimate of what vibrations alone would carry in the same solid fully disordered, at high temperature, and isn't the crystal's.", "An elastically stable crystal can still have unstable vibrations.", "The values leave out spin–orbit coupling.", "The remaining notes are on the crystal's structure and ground state.", "The gap in r²SCAN is typically 20 to 30% too narrow, by our tests."], "values": {"bulk_modulus_GPa": 18.9, "shear_modulus_GPa": 9.0, "young_modulus_GPa": 23.3, "poisson_ratio": 0.29, "elastically_stable": true, "elastic_constants_GPa": {"C11": 28.7, "C12": 14.3, "C13": 12.9, "C22": 35.8, "C23": 10.2, "C33": 31.6, "C44": 8.7, "C55": 8.7, "C66": 10.5, "C15": -2.1, "C25": 4.1, "C35": 0.1, "C46": 2.6}, "density_g_per_cm3": 3.55, "hydrostatic_bulk_modulus_GPa": 18.9, "bulk_modulus_bounds_GPa": [18.9, 19.0], "shear_modulus_bounds_GPa": [8.5, 9.5], "universal_anisotropy_index": 0.57, "bulk_over_shear_modulus": 2.1, "young_moduli_along_x_y_z_GPa": [18.9, 25.2, 25.3], "linear_compressibilities_along_x_y_z_per_TPa": [18.2, 15.5, 19.2], "longitudinal_sound_speed_km_per_s": 2.95, "transverse_sound_speed_km_per_s": 1.59, "mean_sound_speed_km_per_s": 1.78, "debye_temperature_K": 212, "minimum_lattice_thermal_conductivity_W_per_m_K": 0.55}, "structure": {"cell": {"a": 6.282, "b": 11.191, "c": 7.923, "beta": 107.83}, "sites": [["Cs", "4e", 0.2417, 0.1301, 0.5577], ["H", "4e", 0.1556, 0.6429, 0.3315], ["H", "4e", 0.2188, 0.6534, 0.6999], ["H", "4e", 0.3821, 0.0795, 0.0744], ["Te", "2a", 0, 0, 0], ["Cl", "4e", 0.3774, 0.6692, 0.1877], ["O", "4e", 0.0168, 0.6406, 0.3654], ["O", "4e", 0.1733, 0.5723, 0.7213], ["O", "4e", 0.2643, 0.0674, 0.9613]], "relaxed_in": "r²SCAN", "starting_structure": "a measured one from the Crystallography Open Database"}, "ground_state": {"method": "r²SCAN", "program": "dft", "energy_above_hull_meV_per_atom": 0, "magnetic_order": "none"}, "run_times": {"this_property": ["r²SCAN relaxation in a fixed cell for the elastic constants, 9 runs (34 atoms, 40 k-points): from 23 s (3 steps) to 34 s (6 steps) on 16 vCPUs (AMD EPYC), summing to 4.4 min."]}}